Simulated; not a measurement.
{"formula": "V6O5F19", "space_group": "P1", "property": "Bader charges", "method": {"name": "r²SCAN+U+rVV10 (U = 1 eV on V), with Bader's analysis of the density", "program": "our DFT code", "known_error": "In our tests on over 100 crystals, our DFT code's and VASP's mean charges of an element differed by 0.01 e in the median, and by about 0.3 e at most, in perchlorates, where our DFT code's match a calculation with all the electrons."}, "notes": ["Sites are numbered by element in the order of the structure's list, and are given only where an element's atoms differ by 0.05 e or more.", "A Bader charge is not an oxidation state: in a salt it's usually smaller, and in an alloy it also counts how the atoms share the space.", "Our own script averages the atoms' charges, and gives any maximum of the density on a bond between two like atoms of a non-metal or metalloid to those atoms.", "The remaining notes are on the crystal's structure and ground state.", "In our tests on five chlorides and bromides, the gap in r²SCAN with a U was up to 1.5 eV too narrow. We have tested no fluoride, whose gap may be several eV too narrow.", "r²SCAN+U+rVV10 can choose the wrong magnetic order, or give one to a crystal that really has none.", "A U can give moments to a compound with one d electron that really has none, as it does the metal SrVO₃, and VO₂, whose ions really pair."], "caution": "The crystal's structure or ground state is in some doubt; see the notes after the results.", "structure": {"cell": {"a": 5.042, "b": 5.377, "c": 13.729, "alpha": 81.16, "beta": 89.94, "gamma": 89.49}, "sites": [["V", "1a", 0, 0, 0], ["V", "1a", -0.0065, 0.5608, 0.6661], ["V", "1a", 0.0994, 0.273, 0.3426], ["V", "1a", 0.4783, 0.0303, 0.6728], ["V", "1a", 0.535, 0.5018, 0.9998], ["V", "1a", 0.5976, 0.742, 0.3266], ["O", "1a", 0.3403, 0.4478, 0.3666], ["O", "1a", 0.3092, 0.7786, 0.7], ["O", "1a", 0.7083, 0.7518, 0.9709], ["O", "1a", 0.84, 0.5648, 0.3021], ["O", "1a", 0.8241, 0.2517, 0.9713], ["F", "1a", 0.1255, 0.284, 0.2163], ["F", "1a", 0.1204, 0.9428, 0.8867], ["F", "1a", 0.1285, 0.6185, 0.5493], ["F", "1a", 0.2011, 0.2583, 0.7005], ["F", "1a", 0.2267, 0.6226, 0.0362], ["F", "1a", 0.2328, -0.0375, 0.3689], ["F", "1a", 0.3049, 0.1191, 0.0366], ["F", "1a", 0.403, 0.78, 0.2207], ["F", "1a", 0.403, 0.1248, 0.5495], ["F", "1a", 0.4119, 0.4433, 0.8873], ["F", "1a", 0.6253, 0.725, 0.4532], ["F", "1a", 0.6241, 0.065, 0.7844], ["F", "1a", 0.6276, 0.3902, 0.1201], ["F", "1a", 0.7055, 0.3878, 0.6357], ["F", "1a", 0.7304, 0.0492, 0.3009], ["F", "1a", 0.7934, 0.8806, 0.635], ["F", "1a", 0.9015, 0.8895, 0.1197], ["F", "1a", 0.9051, 0.2338, 0.4487], ["F", "1a", 0.9103, 0.5622, 0.7883]], "relaxed_in": "r²SCAN+U+rVV10 (U = 1 eV on V)", "starting_structure": "a calculated one from the Materials Project"}, "values": {"mean_charges_e": {"V": 2.49, "O": -0.79, "F": -0.58}, "charges_of_unlike_sites_e": {"V1": 2.5, "V2": 2.42, "V3": 2.49, "V4": 2.51, "V5": 2.49, "V6": 2.5, "F1": -0.53, "F2": -0.55, "F3": -0.54, "F4": -0.67, "F5": -0.62, "F6": -0.62, "F7": -0.61, "F8": -0.55, "F9": -0.53, "F10": -0.55, "F11": -0.53, "F12": -0.54, "F13": -0.53, "F14": -0.66, "F15": -0.62, "F16": -0.66, "F17": -0.54, "F18": -0.55, "F19": -0.55}, "mean_basin_volumes_Å3": {"V": 6.4, "O": 13.6, "F": 13.8}}, "ground_state": {"method": "r²SCAN+U+rVV10", "program": "our DFT code", "energy_above_hull_meV_per_atom": 21, "magnetic_order": "antiferromagnetic"}, "notes_on_the_results": {"notes": ["The remaining notes are on the crystal's structure and ground state.", "The crystal's relaxation moved far from the starting structure.", "Another structure of this formula, one from the Materials Project in space group P1 too but with its atoms arranged differently, lies 5 meV per atom below the crystal."]}, "run_times": {"this_property": ["Our DFT code, r²SCAN+U+rVV10 single point with Bader charges (60 atoms, 60 k-points, spin-polarised): 5.2 min on 16 vCPUs (AMD EPYC)."]}}